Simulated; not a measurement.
{"fragment": "CH3N(CH2)NH2", "formula": "C2H7N2", "face": "Rh(111)", "about": "Part of a network of reactions for the thermal atomic layer deposition of Rh on itself. The slab was cut from the crystal at rev-vdW-DF2's lattice (a = 3.811 Å), and is 6.6 Å thick, with its lowest 50% of atoms held. In rev-vdW-DF2's tests of this slab with Cl, CO and an adatom, a finer k-mesh than the energies' moved an energy of adsorption by up to 0.01 eV (0.6%), a wider cell (where the site was the same) by 0.04 eV (2.1%), and more held layers by 0.06 eV (3.0%), where the percentages are of those energies' mean size. The clean slab has no moment in rev-vdW-DF2, but r²SCAN+rVV10 has a magnetic state that is 3 meV an atom lower, which isn't used.", "method": "Plane-wave PAW DFT. rev-vdW-DF2 made the structures and vibrations, from starts that learned potentials proposed, and r²SCAN+rVV10, optB88-vdW and RPBE are single points on those structures. optB88-vdW is close kin to rev-vdW-DF2, so their agreement shows little, and RPBE has no dispersion, so it binds large fragments too weakly. A star marks what is adsorbed. Each fragment is alone in its cell on a clean face, where a film that grows is crowded and rough. Energies are electronic, with no zero-point energy unless they say so. The slab is Rh64, with its lowest 32 atoms held, in a cell of 1.01 nm² by 25 Å, with a dipole correction. Its k-mesh is 2×2 shifted for structures and 3×3 shifted for energies, which are extrapolated from a Gaussian smearing of 0.2 eV. Each energy had a search for lower electronic states. rev-vdW-DF2's also tested for a magnet, and the other methods have spin only where it found one. Free molecules and solids were relaxed in rev-vdW-DF2 too, in cells and meshes of their own, and each method has one cutoff for them and the slab. Atoms count as bonded within 1.22 times the sum of their covalent radii plus 0.1 Å, and hollows of different stacking aren't told apart. Wavenumbers are with the slab held still, so by the reduced mass the stretch of a bond to one of its atoms is too low, by up to about half where that atom is much the lighter.", "search": "The learned potential PET-MAD relaxed 112 starts, which were made by docking it at random sites. It then tried 64 changes to the lowest. Another learned potential relaxed 144 more starts. DFT relaxed 3 of the proposed structures.", "known_errors": ["Against 9 binding energies of H, O and small molecules on Ru, Rh and Ir, derived from measurements, the mean absolute error was 0.33 eV (29% of the mean size) in rev-vdW-DF2, 0.49 (43%) in r²SCAN+rVV10, 0.33 (29%) in optB88-vdW and 0.29 (25%) in RPBE. In rev-vdW-DF2, all of them were too strong. RPBE's error is mostly that of NH₃ and two alkanes, which it binds too weakly or not at all. In rev-vdW-DF2, 7 differences between them of over 0.2 eV (0.61 on average) were 25% off, and 100% had the right sign. So rev-vdW-DF2 missed our pass mark (0.2 eV and 25%, with differences under 50% off and 85% right in sign). Trends between faces are barely tested. No measured case had a halogen, a precursor or a large ligand, or was on Mo or a compound.", "A random 75 early fragments were searched again, about three times as hard and from another seed. In rev-vdW-DF2 that found a state over 0.1 eV lower (3% of a mean formation energy) in 6 of them, by at most 0.8 eV. The larger ones among them had had about 50 to 65 starts on PET-MAD, where later ones have 112."], "formation_energy_eV": {"reaction": "2 CH4(g) + 2 NH3(g) → CH3N(CH2)NH2* + 3.5 H2(g)", "rev-vdW-DF2": 1.94, "r²SCAN+rVV10": 2.05, "optB88-vdW": 1.94, "RPBE": 3.82, "range": "1.88 eV, 77% of their mean size (0.11 eV without RPBE)", "signs": "agree"}, "in_rev-vdW-DF2": {"bonded": "C to 1 Rh; N to 1 Rh (×2)", "bonds_to_the_slab_Å": {"C1–Rh(s)": [2.07], "N4–Rh(s)": [2.17], "N9–Rh(s)": [2.13]}, "own_bonds_Å": {"C1–N4": 1.48, "N4–C5": 1.48, "N4–N9": 1.46}, "bader_charge_e": 0.06, "bader_charges_e": {"C1": 0.15, "N4": -0.63, "C5": 0.29, "N9": -0.65}, "work_function_eV": {"clean": 5.43, "with_it": 3.92}, "d_band_centre_of_the_bonded_atoms_when_clean_eV": -1.77, "largest_move_of_a_slab_atom_Å": 0.1, "wavenumbers_cm-1": "117 130 132 214 270 321 350 461 498 566 595 660 764 892 1011 1037 1063 1111 1135 1201 1272 1382 1401 1422 1434 1539 2871 2905 2983 3006 3044 3223 3326", "poses_and_their_eV_above_it_on_the_structures_mesh": [["C to 1 Rh; N to 1 Rh (×2)", 0.0], ["C to 1 Rh; N to 1 Rh", 0.32], ["C to 1 Rh; N to 1 Rh", 0.38]], "structure_Å": "C1 0.00 0.00 2.05; H2 0.10 -1.04 2.39; H3 -0.70 0.54 2.72; N4 1.35 0.62 2.10; C5 2.19 0.20 3.24; H6 1.69 0.45 4.19; H7 3.17 0.70 3.16; H8 2.34 -0.88 3.16; N9 1.14 2.07 2.09; H10 0.42 2.32 2.78; H11 2.03 2.52 2.32; Rh(s) -0.65 0.15 0.09; Rh(s) 2.06 0.20 0.09; Rh(s) 0.72 2.55 0.06"}, "run_times": ["a search for a fragment's poses with the learned potential PET-MAD (75 atoms): 328 s on 16 vCPUs (AMD EPYC).", "relaxations with a learned potential, and not DFT (75 atoms): 10 s on one shared H100.", "rev-vdW-DF2 relaxation of a slab, 4 runs (64 to 75 atoms): 27 to 224 s each on 16 vCPUs (AMD EPYC, Intel Xeon).", "rev-vdW-DF2 single point on a slab, with a search for lower electronic states, 3 runs (64 to 75 atoms): 18 to 350 s each on 16 vCPUs (AMD EPYC).", "r²SCAN+rVV10 single point on a slab, with a search for lower electronic states, 2 runs (64 to 75 atoms): 101 to 205 s each on 16 vCPUs (AMD EPYC).", "optB88-vdW single point on a slab, with a search for lower electronic states, 2 runs (64 to 75 atoms): 40 to 85 s each on 16 vCPUs (AMD EPYC).", "RPBE single point on a slab, with a search for lower electronic states, 2 runs (64 to 75 atoms): 29 to 43 s each on 16 vCPUs (AMD EPYC).", "rev-vdW-DF2 force constants of an adsorbate by finite differences in the DFT code, 2 runs (75 atoms): 427 to 725 s each on 16 vCPUs (AMD EPYC)."]}